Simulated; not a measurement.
{"formula": "BaUON2", "space_group": "P4/mmm", "property": "relaxed structure and formation energy", "method": {"name": "r²SCAN", "program": "dft", "known_error": "On compounds of Pa to Cm in our tests, with or without rVV10, it missed over 50 measured formation enthalpies by 0.07 to 0.08 eV per atom and 147 volumes by 2.2% on average. Its competing phases and elements may have used any of our builds. Put on one zero, their energies agreed within 0.13 meV per atom in nine of ten, but about one magnetic run in fifty ended in another state."}, "notes": ["A learned potential took the relaxation's first steps, and DFT finished it. No distortion of lower symmetry was looked for, except any that an order of spins or orbitals brings, so the crystal may be unstable against one.", "The values with spin–orbit coupling rest on a further run, with no atom moved. All the others leave it out. With Pa to Cm we haven't tested the coupling's effect on the formation energy against measurement, and it can differ much between functionals and between programs.", "The hull is built from a list of measured and predicted phases of these elements, in the same method. Most of those were relaxed by a learned potential and then loosely by DFT, which in a few left the potential's cell as it was.", "In our tests the cohesive energies of Th to Cm missed by up to 1 eV per atom.", "The formation energy is relative to bcc Ba, α-U, O₂ molecules and N₂ molecules.", "Our list of phases has no other structure of this formula, so none was compared.", "In our tests against measurement, r²SCAN bound U₂N₃ too strongly, by 0.12 to 0.15 eV per atom, though it had UN's formation energy right.", "Uranium has no stable isotope, so this crystal is radioactive.", "Its two gaps alone don't show whether spin–orbit coupling has inverted the bands.", "With spin–orbit coupling a gap in r²SCAN is usually too narrow, unless the bands are inverted, so it needn't be nearer the real one than the gap without."], "values": {"formation_energy_eV_per_atom": -2.121, "energy_above_hull_meV_per_atom": 0, "cohesive_energy_eV_per_atom": 6.11, "band_gap_eV": 0.72, "gap_is_direct": false, "least_direct_gap_eV": 0.73, "density_g_per_cm3": 8.61, "volume_Å3_per_atom": 16.17, "magnetic_order": "none", "formation_energy_with_spin_orbit_eV_per_atom": -2.158, "band_gap_with_spin_orbit_eV": 0.44, "least_direct_gap_with_spin_orbit_eV": 0.44, "dimensions_of_bonding": 3, "is_polar": false, "nearest_neighbours_Å": {"U–N": 2.13, "U–O": 2.23, "Ba–O": 3.01}, "neighbours": {"Ba": "4 O at 3.01 Å and 8 N at 3.08 Å [BaO₄N₈ cuboctahedron]", "U": "4 N at 2.13 Å and 2 O at 2.23 Å [UN₄O₂ octahedron]", "O": "2 U at 2.23 Å (180° apart) and 4 Ba at 3.01 Å", "N": "2 U at 2.13 Å (180° apart) and 4 Ba at 3.08 Å"}, "shortest_distances_of_other_pairs_Å": {"Ba–U": 3.75}, "lowest_mixture_of_other_formulas": [{"formula": "Ba2UO2N2", "space_group": "I4/mmm", "share_of_atoms": 0.7, "formation_energy_eV_per_atom": -2.34, "structure_is_from": "Alexandria"}, {"formula": "UN2", "space_group": "Fm-3m", "share_of_atoms": 0.3, "formation_energy_eV_per_atom": -1.558, "structure_is_from": "the Materials Project"}], "energy_above_that_mixture_meV_per_atom": -16}, "structure": {"cell": {"a": 4.257, "c": 4.461}, "sites": [["Ba", "1a", 0, 0, 0], ["U", "1d", 0.5, 0.5, 0.5], ["O", "1c", 0.5, 0.5, 0], ["N", "2e", 0, 0.5, 0.5]], "relaxed_in": "r²SCAN", "before_relaxation": {"source": "a calculated one from the Alexandria database", "space_group": "P4/mmm", "cell": {"a": 4.289, "c": 4.479}, "sites": [["Ba", "1a", 0, 0, 0], ["U", "1d", 0.5, 0.5, 0.5], ["O", "1c", 0.5, 0.5, 0], ["N", "2e", 0, 0.5, 0.5]]}}, "notes_on_the_results": {"notes": ["Through its 4 O and 8 N, Ba shares faces with 6 Ba and 8 U, and corners with 12 Ba. Through its 2 O and 4 N, U shares faces with 8 Ba, and corners with 6 U (U–N/O–U 180°).", "The relaxed crystal is itself among the listed phases, one from Alexandria.", "No moments survive from a start with parallel spins.", "The band gap is indirect, from A to X. The least direct gap lies at A.", "At its size, the gap in r²SCAN is typically 20 to 40% too narrow, by our tests, and can be under half the real one."]}, "run_times": {"relaxation_and_ground_state": ["The learned potential PET-OMat, first guess at the structure, which DFT may not use (5 atoms): 8 s on 4 vCPUs (AMD EPYC).", "r²SCAN single point, 3 runs (5 atoms): from 7 s (128 k-points) to 8 s (432 k-points) on 4 vCPUs (Intel Xeon), summing to 23 s.", "r²SCAN relaxation (5 atoms, 250 k-points, 6 steps): 15 s on 4 vCPUs (Intel Xeon).", "r²SCAN single point with band energies, 2 runs (5 atoms, 250 k-points): 9 s (bands at 21 k-points) and 15 s (bands at 153 k-points) on 4 vCPUs (Intel Xeon).", "r²SCAN+SOC single point with band energies (5 atoms, 128 k-points, bands at 11 k-points): 19 s on 4 vCPUs (Intel Xeon).", "r²SCAN+SOC single point with band energies (5 atoms, 128 k-points, with a search for the band edges over many further k-points): 4 s on 16 vCPUs (Intel Xeon).", "Together these used 7.0 vCPU-minutes."]}}